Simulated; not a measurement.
{"formula": "BiIn2GaS6", "space_group": "P2_1/m", "property": "point defect", "of": {"defect": "Mg on Ga's site"}, "method": {"name": "DD-RSH-CAM supercell at one k-point, with the atoms held where r²SCAN+rVV10 left them after a search in PBEsol, and corrected for its size", "program": "VASP 6.6.1, with our DFT code for the band gap and the permittivities, and pydefect 0.10.1 for the correction", "known_error": "Four deep acceptors' levels were 0.4 to 1.2 eV deeper than measured."}, "notes": ["Charges from +3 to −1 were calculated, in a supercell of 60 atoms whose images lie 11.2 Å apart. There, at one mean-value k-point, away from Γ, VASP relaxed 15 defect structures with PBEsol, and then, with r²SCAN+rVV10, the best at each charge that the defect held. A relaxation stops, often at its first step in the second functional, once it is predicted to gain under 4 meV more in the first or 8 meV in the second, and that gain is counted. One that runs out of steps may have up to 50 meV left. The size correction (after Kumagai and Oba) uses a static permittivity of 13 to 25 by axis.", "VASP then ran DD-RSH-CAM on four of the defect's structures and on the perfect cell, with the atoms held. Those are the states that were stable in r²SCAN or might become so, and the hybrid hasn't tested any other charge. The valence-band top is the perfect cell's highest level, moved by r²SCAN's step from its k-point to the true top, and the gap of 3.0 eV is DD-RSH-CAM's by our DFT code. These values leave out spin–orbit coupling, which narrows the ground state's gap by 0.31 eV. DD-RSH-CAM's share of exact exchange falls from 100% at short range to 14% at long range, which is the inverse of the crystal's electronic permittivity, and is half way between at 0.4 Å.", "This Mg has no valence electron left to give once the defect's charge is −1, so at +1 the further holes are on the host's atoms. Only the nearest neighbours are listed, so longer bonds may be left out.", "The remaining notes are on the crystal's structure and ground state.", "Without spin–orbit coupling, the gap in r²SCAN+rVV10 of a compound of Pb, Bi or Po can be far wider than the real one, as it is in PbTe and Bi₂Te₃.", "With spin–orbit coupling a gap in r²SCAN+rVV10 is usually too narrow, so it needn't be nearer the real one than the gap without."], "caution": "Some of these results are doubtful; see the notes after them.", "values": {"host_band_gap_eV": 3.0, "stable_charges": [1, -1], "transition_levels": [{"charges": "+1/-1", "above_valence_band_eV": 0.71, "below_conduction_band_eV": 2.28}]}, "structure": {"cell": {"a": 11.186, "b": 3.8, "c": 12.283, "beta": 116.81}, "sites": [["Bi", "2e", 0.0936, 0.25, 0.388], ["In", "2e", 0.2401, 0.25, 0.7764], ["In", "2e", 0.4498, 0.25, 0.3563], ["Ga", "2e", 0.6666, 0.25, 0.9058], ["S", "2e", 0.0109, 0.25, 0.7803], ["S", "2e", 0.2381, 0.25, 0.1309], ["S", "2e", 0.4584, 0.25, 0.7336], ["S", "2e", 0.6418, 0.25, 0.0769], ["S", "2e", 0.656, 0.25, 0.5688], ["S", "2e", 0.8593, 0.25, 0.396]], "relaxed_in": "r²SCAN+rVV10", "starting_structure": "a calculated one from the Materials Project"}, "ground_state": {"method": "r²SCAN+rVV10", "program": "our DFT code", "energy_above_hull_meV_per_atom": 0, "magnetic_order": "none"}, "notes_on_the_results": {"notes": ["As the Fermi level rises through the gap, the defect's charge goes from +1 to −1. (+1/−1) lies 0.71 eV above the valence-band top and 2.28 eV below the conduction-band bottom. It takes more than one electron at once (negative U), and there the charge 0 lies 0.43 eV higher.", "Counting from the valence-band top, the study from r²SCAN+rVV10's energies, in HSE06's gap of 2.7 eV, has (+1/−1) at 0.50 eV. That puts (+1/−1) 2.22 eV below HSE06's conduction-band bottom. Not all of that study's levels are settled.", "At a charge of −1, it has 4 S at 2.36 to 2.48 Å, where Ga had 4 S at 2.24 to 2.34 Å. At a charge of +1, it has 4 S at 2.43 to 2.47 Å, where Ga had 4 S at 2.24 to 2.34 Å, and two S have formed a bond of 2.11 Å.", "At a charge of +1, DD-RSH-CAM leaves a force of 0.8 eV/Å, net of any in the perfect cell, on an atom, so that state might gain up to some tenths of an eV by relaxing."]}, "run_times": {"this_property": ["Our DFT code, r²SCAN DFPT permittivity and Born charges with their ground state (20 atoms, 40 k-points, further k-points of its own for the field's response): 4.7 min on 4 vCPUs (Intel Xeon 6975P-C).", "Our DFT code, RPA@r²SCAN dielectric matrix at one q-point with its ground state (20 atoms, 2 k-points, 1,944 empty bands, 150 eV screening cutoff): 98 s on 16 vCPUs (Intel Xeon).", "Our DFT code, DD-RSH-CAM single point (20 atoms, 20 k-points): 51 s on 32 vCPUs (AMD EPYC).", "Our DFT code, DD-RSH-CAM's screened stand-in single point with band energies (20 atoms, 20 k-points, bands at 5 k-points): 3.0 min on 32 vCPUs (AMD EPYC).", "Our DFT code, r²SCAN single point, 2 runs (20 atoms): 8 s (24 k-points) and 22 s (84 k-points) on 4 vCPUs (AMD EPYC 9R45).", "Our DFT code, r²SCAN single point with band energies, 5 runs (20 atoms): from 17 s (24 k-points, bands at 45 k-points) to 27 s (24 k-points, bands at 57 k-points) on 4 vCPUs, summing to 1.8 min.", "Our DFT code, HSE06 single point with band energies (20 atoms, 20 k-points, bands at 5 k-points): 2.4 min on 32 vCPUs (AMD EPYC).", "Our DFT code, r²SCAN DFPT Γ-point phonons, permittivity and Born charges with their ground state (20 atoms, 40 k-points, further k-points of its own for the field's response): 2.2 min on 16 vCPUs (Intel Xeon).", "pydefect, finite-size charge corrections, 26 runs: 2 to 4 s each on 4 vCPUs, summing to 65 s.", "Its runs, timed or not, include those on the perfect crystal, and the semilocal search for the defect's structures."]}}